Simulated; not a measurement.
{"material": "amorphous Al₅₇Si₄₃ oxide", "family": "amorphous high-κ oxides", "design": {"base": "Al", "second": "Si", "second_percent": 43, "third": null, "third_percent": 0, "fourth": null, "fourth_percent": 0, "nitrogen": 0}, "nominal_atomic_percent": {"Al": 20.99, "O": 63.17, "Si": 15.84}, "method": "One cell of this glass, which learned potentials quenched from the melt and DFT then relaxed. One cell's values scatter about the glass's. Springs kept the hot anions from pairing. So fast a quench leaves more disorder than a real glass has, and the composition may really crystallise or unmix. VASP then calculated the cells in r²SCAN+rVV10 at one k-point, without spin. A cell counts as relaxed if no force is over 0.15 eV/Å. A learned potential proposes how the ions follow a strain or a field, and directions in which it slides are pinned. That can leave one cell's modulus a fifth too high. The moduli are Voigt's averages, an upper bound. Neighbours are counted within 1.32 times the cation's usual distance to its three nearest anions, and their means are over the cations. The mean bond length averages each kind of bond's median. The formation energy is from the elements' crystals and molecules, whose runs had their own cutoff and k-meshes, with no correction. The electrons' responses are plain r²SCAN's. The spectrum is of independent electrons on a finer mesh, with the empty bands raised by HSE06's shift. Tauc's line is fitted where α is 30,000 to 200,000 per cm, and no gap is given where it ends well below the cells' lowest transitions. The index is at 633 nm, from ε∞ in a finite field, with that spectrum's dispersion.", "check_against_measurements": {"summary": "Against measurements on dense films and bulk glasses of oxides and oxynitrides, this method's mean error, and its root-mean-square error in a change, were: density 1% low and 5% (45 cases); Young's modulus 18% low and 21% (29 cases); index 1% high and 3% (34 cases); dielectric constant κ 3% low and 37% (76 cases); Tauc gap 13% low and 23% (31 cases, and 1 with no value). Over amorphous materials of all sorts, they were 1% high and 2% for 50 bond lengths, and 1% high and 13% for 53 coordination numbers. No formation energy or thermal conductivity was compared.", "properties": {"density": {"bar": "met", "least_change_taken_as_resolved": "12%"}, "Young's modulus": {"bar": "missed, with an error in a change of 21% (23% among films), against a bar of 11% and 64% for predicting no change", "least_change_taken_as_resolved": "26%"}, "refractive index": {"bar": "missed, with an error in a change of 4.1% among films, against a bar of 3.5% and 19% for predicting no change", "least_change_taken_as_resolved": "7%"}, "dielectric constant κ": {"bar": "missed, with an error in a change of 37% (45% among films), against a bar of 15% and 90% for predicting no change", "least_change_taken_as_resolved": "57%"}, "Tauc gap": {"bar": "missed, with an error in a change of 23%, against a bar of 9% and 39% for predicting no change", "least_change_taken_as_resolved": "26%"}, "mean bond length": {"bar": "missed, with an error in a change of 2.7% among films, against a bar of 2% and 22% for predicting no change", "least_change_taken_as_resolved": "4%"}, "mean coordination number": {"bar": "missed, with an error in a change of 13% (15% among films), against a bar of 10% and 69% for predicting no change", "least_change_taken_as_resolved": "17%"}}}, "atoms_in_the_cell": {"Al": 20, "O": 62, "Si": 16}, "density_g_per_cm3": 2.694, "youngs_modulus_gpa": 105.65, "mean_coordination": 4.222, "mean_bond_length_angstrom": 1.721, "formation_energy_ev_per_atom": -3.056, "static_dielectric_constant": 5.914, "refractive_index": 1.577, "tauc_gap_ev": 6.423, "bulk_modulus_gpa": 75.236, "shear_modulus_gpa": 41.727, "electronic_dielectric_constant": 2.454, "hse06_gap_between_levels_at_gamma_ev": 5.64, "failures": [], "structure_from_the_learned_potential": {"cubic_cell_side_angstrom": 10.697, "positions_angstrom": {"Al": [[5.548, 1.579, 1.935], [4.197, 5.29, 4.292], [9.212, 8.794, 1.618], [2.566, 9.258, 8.2], [7.249, 0.508, 0.472], [0.083, 5.131, 4.601], [10.591, 1.726, 0.487], [2.671, 2.864, 8.614], [7.651, 8.29, 10.049], [7.443, 4.995, 3.627], [6.007, 5.889, 6.251], [3.666, 0.427, 10.45], [1.252, 4.927, 10.343], [10.366, 1.088, 3.324], [5.713, 10.076, 8.615], [1.659, 1.11, 5.986], [9.457, 7.266, 4.37], [1.341, 7.942, 10.501], [1.807, 7.562, 3.254], [8.485, 1.235, 8.924]], "O": [[9.273, 10.362, 2.929], [0.526, 3.504, 0.608], [8.918, 1.342, 10.649], [9.741, 5.232, 1.794], [3.276, 1.165, 5.426], [3.95, 3.813, 7.973], [0.452, 6.817, 4.084], [3.056, 6.943, 4.338], [8.773, 7.863, 2.962], [4.023, 5.261, 2.579], [0.543, 6.462, 10.188], [6.048, 5.504, 4.572], [2.27, 7.108, 1.595], [9.775, 2.455, 2.295], [0.526, 4.753, 6.206], [9.427, 7.783, 6.039], [5.215, 0.435, 0.611], [5.856, 8.5, 9.611], [5.75, 1.947, 5.357], [1.528, 10.645, 7.387], [4.294, 6.139, 6.186], [7.255, 3.274, 3.617], [0.423, 1.182, 4.819], [6.731, 2.395, 0.766], [8.01, 9.567, 0.524], [6.913, 0.484, 2.426], [0.666, 1.063, 9.751], [0.945, 9.173, 9.133], [9.708, 3.371, 7.909], [8.187, 1.128, 4.692], [1.356, 4.153, 8.779], [0.766, 4.135, 3.363], [7.927, 3.267, 6.159], [9.596, 0.23, 8.061], [4.89, 8.509, 5.204], [1.698, 9.305, 3.159], [3.975, 10.292, 8.827], [8.53, 7.197, 0.41], [4.846, 6.296, 8.731], [5.629, 4.193, 10.02], [3.052, 7.99, 9.567], [7.577, 2.902, 8.821], [2.778, 8.308, 6.775], [7.2, 9.431, 4.529], [8.182, 4.61, 10.54], [8.975, 5.5, 4.457], [4.706, 6.9, 0.635], [6.253, 9.895, 7.004], [3.801, 3.737, 4.906], [6.97, 0.368, 9.325], [6.931, 7.422, 6.417], [6.368, 4.706, 7.517], [2.596, 10.028, 0.655], [0.253, 8.929, 1.035], [8.381, 8.091, 8.513], [1.522, 2.469, 7.178], [8.599, 5.62, 7.471], [3.175, 1.977, 9.957], [2.899, 5.023, 0.164], [7.166, 5.569, 2.035], [0.712, 0.733, 1.842], [4.394, 1.91, 3.098]], "Si": [[6.321, 8.923, 5.773], [1.419, 9.961, 1.728], [0.509, 3.751, 7.422], [7.033, 3.5, 10.334], [5.076, 4.696, 8.598], [7.23, 2.431, 4.969], [0.388, 10.663, 8.609], [10.555, 3.871, 2.087], [8.387, 5.716, 1.041], [3.493, 5.99, 1.293], [8.499, 7.229, 7.198], [4.562, 7.433, 9.835], [7.827, 10.635, 3.653], [4.243, 2.211, 4.694], [8.172, 4.015, 7.568], [3.666, 7.57, 5.718]]}}, "structure_relaxed_by_dft": {"cubic_cell_side_angstrom": 10.688, "positions_angstrom": {"Al": [[5.545, 1.577, 1.932], [4.197, 5.284, 4.297], [9.207, 8.788, 1.614], [2.557, 9.25, 8.202], [7.245, 0.513, 0.471], [0.086, 5.124, 4.597], [10.576, 1.72, 0.487], [2.666, 2.858, 8.6], [7.645, 8.295, 10.042], [7.437, 4.994, 3.618], [6.014, 5.887, 6.242], [3.668, 0.422, 10.447], [1.247, 4.913, 10.337], [10.355, 1.084, 3.316], [5.703, 10.076, 8.613], [1.659, 1.102, 5.982], [9.452, 7.264, 4.366], [1.33, 7.928, 10.485], [1.806, 7.551, 3.254], [8.473, 1.242, 8.912]], "O": [[9.272, 10.35, 2.916], [0.525, 3.492, 0.606], [8.905, 1.347, 10.638], [9.748, 5.23, 1.784], [3.276, 1.154, 5.422], [3.951, 3.798, 7.958], [0.454, 6.804, 4.08], [3.052, 6.927, 4.338], [8.77, 7.857, 2.957], [4.022, 5.245, 2.585], [0.535, 6.446, 10.182], [6.046, 5.503, 4.564], [2.264, 7.089, 1.597], [9.76, 2.448, 2.292], [0.521, 4.758, 6.206], [9.425, 7.791, 6.028], [5.217, 0.429, 0.61], [5.85, 8.497, 9.605], [5.751, 1.94, 5.348], [1.526, 10.63, 7.379], [4.299, 6.128, 6.184], [7.251, 3.274, 3.606], [0.428, 1.173, 4.81], [6.721, 2.397, 0.769], [8.01, 9.568, 0.525], [6.914, 0.492, 2.422], [0.658, 1.061, 9.74], [0.935, 9.165, 9.13], [9.693, 3.37, 7.908], [8.196, 1.13, 4.685], [1.357, 4.144, 8.774], [0.771, 4.122, 3.364], [7.921, 3.271, 6.153], [9.577, 0.233, 8.04], [4.883, 8.492, 5.199], [1.697, 9.293, 3.161], [3.966, 10.273, 8.828], [8.525, 7.198, 0.406], [4.84, 6.299, 8.725], [5.62, 4.204, 10.015], [3.038, 7.981, 9.569], [7.562, 2.903, 8.815], [2.777, 8.289, 6.786], [7.192, 9.431, 4.528], [8.179, 4.61, 10.521], [8.97, 5.495, 4.449], [4.701, 6.894, 0.642], [6.232, 9.889, 7.002], [3.8, 3.734, 4.919], [6.965, 0.371, 9.316], [6.93, 7.423, 6.409], [6.37, 4.709, 7.517], [2.601, 10.018, 0.658], [0.258, 8.917, 1.032], [8.377, 8.096, 8.51], [1.516, 2.463, 7.168], [8.591, 5.627, 7.465], [3.17, 1.966, 9.94], [2.899, 5.011, 0.159], [7.168, 5.565, 2.024], [0.709, 0.732, 1.837], [4.386, 1.917, 3.092]], "Si": [[6.313, 8.92, 5.769], [1.42, 9.951, 1.727], [0.506, 3.749, 7.419], [7.021, 3.504, 10.327], [5.064, 4.696, 8.589], [7.232, 2.43, 4.96], [0.378, 10.653, 8.595], [10.547, 3.861, 2.087], [8.391, 5.716, 1.032], [3.493, 5.974, 1.297], [8.5, 7.236, 7.191], [4.555, 7.433, 9.834], [7.827, 10.626, 3.648], [4.24, 2.208, 4.691], [8.155, 4.02, 7.565], [3.658, 7.555, 5.72]]}}, "run_times": ["melt and quench on the learned potential PET-MAD-S 1.6, 3 runs (103 atoms): 3,483 to 9,399 s each on 4 vCPUs (AMD EPYC, Intel Xeon).", "r²SCAN+rVV10 relaxation in VASP, 6 runs (98 to 103 atoms): 184 to 324 s each on 16 vCPUs (AMD EPYC, Intel Xeon).", "r²SCAN response to a field in VASP, 4 runs (98 to 103 atoms): 672 to 930 s each on 16 vCPUs (AMD EPYC, Intel Xeon).", "r²SCAN+rVV10 force constants in VASP, 4 runs (98 to 103 atoms): 331 to 499 s each on 16 vCPUs (AMD EPYC, Intel Xeon).", "r²SCAN+rVV10 elastic constants in VASP, 6 runs (98 to 103 atoms): 525 to 809 s each on 16 vCPUs (AMD EPYC, Intel Xeon).", "HSE06 levels in VASP, 4 runs (98 to 103 atoms): 75 to 126 s each on 16 vCPUs (AMD EPYC, Intel Xeon).", "r²SCAN optical spectrum in VASP, 4 runs (98 to 103 atoms): 328 to 542 s each on 16 vCPUs (AMD EPYC, Intel Xeon).", "melt and quench on the learned potential PET-MAD-S 1.6 (with VASP's single points, to correct its pressure), 3 runs (98 to 103 atoms): 2,714 to 5,509 s each on 4 vCPUs (AMD EPYC, Intel Xeon)."]}